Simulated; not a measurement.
{"formula": "CaAg2TeS4", "space_group": "Imma", "property": "Bader charges", "method": {"name": "r²SCAN, with Bader's analysis of the density", "program": "our DFT code", "known_error": "In our tests on over 100 crystals, our DFT code's and VASP's mean charges of an element differed by 0.01 e in the median, and by about 0.3 e at most, in perchlorates, where our DFT code's match a calculation with all the electrons."}, "notes": ["Sites are numbered by element in the order of the structure's list, and are given only where an element's atoms differ by 0.05 e or more.", "A Bader charge is not an oxidation state: in a salt it's usually smaller, and in an alloy it also counts how the atoms share the space.", "Our own script averages the atoms' charges, and gives any maximum of the density on a bond between two like atoms of a non-metal or metalloid to those atoms.", "Electrons between the atoms, as in an electride, count as an atom's unless the density has a maximum there.", "The values leave out spin–orbit coupling.", "The remaining notes are on the crystal's structure and ground state.", "r²SCAN puts Cu's and Ag's filled d levels too high, so such a compound's gap is typically 0.6 to 1.1 eV too narrow, and can close."], "structure": {"cell": {"a": 7.668, "b": 7.833, "c": 11.35}, "sites": [["Ag", "4a", 0, 0, 0], ["Ag", "4c", 0.25, 0.25, 0.25], ["Ca", "4b", 0, 0, 0.5], ["Te", "4d", 0.25, 0.25, 0.75], ["S", "8h", 0, 0.0014, 0.2516], ["S", "8i", 0.2432, 0.25, 0.9843]], "relaxed_in": "r²SCAN", "starting_structure": "a calculated one from the Alexandria database"}, "values": {"mean_charges_e": {"Ag": 0.5, "Ca": 1.5, "Te": 1.16, "S": -0.92}, "charges_of_unlike_sites_e": {"S1": -0.82, "S2": -1.01}, "mean_basin_volumes_Å3": {"Ag": 19.0, "Ca": 12.8, "Te": 20.5, "S": 24.8}}, "ground_state": {"method": "r²SCAN", "program": "our DFT code", "energy_above_hull_meV_per_atom": 103, "magnetic_order": "none"}, "run_times": {"this_property": ["Our DFT code, r²SCAN single point with Bader charges (16 atoms, 300 k-points): 12 s on 16 vCPUs (AMD EPYC)."]}}